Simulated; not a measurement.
{"formula": "Mn15Si26", "space_group": "Fddd", "property": "an insulator's onset of absorption, refractive index and limiting solar efficiency", "method": {"name": "an absorption spectrum, starting from the crystal as relaxed in r²SCAN", "program": "dft", "settings": {"gap": "HSE06", "wavelength": 589, "thickness": 500}, "run_in": "r²SCAN", "in_general": "Direct transitions are summed as independent particles, usually on r²SCAN's bands, and all are moved by one shift, to the chosen method's least direct gap. Excitons, local fields, phonons and spin–orbit coupling are left out. Abbe numbers are typically a quarter too high, and absorption near the edge is often only half the measured. The DFT code gives the shifted dielectric function and the gap's transitions, from few k-points, since it interpolates by k·p theory. Our own scripts work out the absorption, indices, Kane energy and a film's limiting efficiency under NREL's ASTM G173 spectrum."}, "caution": "Some of these results are doubtful; see the notes after them.", "structure": {"origin_choice": 2, "cell": {"a": 7.686, "b": 7.747, "c": 64.468}, "sites": [["Mn", "8a", 0.125, 0.125, 0.125], ["Mn", "16g", 0.125, 0.125, 0.058], ["Mn", "16g", 0.125, 0.125, 0.2578], ["Mn", "16g", 0.125, 0.125, 0.3252], ["Mn", "16g", 0.125, 0.125, 0.3899], ["Mn", "16g", 0.125, 0.125, 0.4595], ["Mn", "16g", 0.125, 0.125, 0.5236], ["Mn", "16g", 0.125, 0.125, 0.5927], ["Si", "16f", 0.125, 0.4634, 0.125], ["Si", "32h", 0.042, 0.3704, 0.0089], ["Si", "32h", 0.0473, 0.3605, 0.2771], ["Si", "32h", 0.0581, 0.3469, 0.546], ["Si", "32h", 0.0768, 0.3273, 0.8166], ["Si", "32h", 0.0973, 0.3048, 0.0876], ["Si", "32h", 0.114, 0.2926, 0.3564]], "relaxed_in": "r²SCAN", "starting_structure": "a measured one from the Crystallography Open Database"}, "values": {"photon_energy_at_which_absorption_reaches_1_per_μm_in_eV": null, "height_of_the_onset_of_absorption_above_the_band_gap_in_eV": null, "Kane_energy_of_the_transition_across_the_least_direct_gap_in_eV": null, "spread_of_the_onset_of_absorption_between_polarisations_in_eV": null, "absorption_coefficient_at_589_nm_in_per_μm": null, "limiting_solar_efficiency_of_a_film_500_nm_thick_in_%": null, "refractive_index_at_589_nm": null, "refractive_index_at_589_nm_if_that_lies_below_the_direct_gap": null, "long-wave_refractive_index_by_independent_particles": null, "electronic_permittivity_by_independent_particles": null, "birefringence_at_589_nm": null, "birefringence_at_589_nm_if_that_lies_below_the_direct_gap": null, "long-wave_birefringence_by_independent_particles": null, "Abbe_number": null}, "notes_on_the_results": {"notes": ["Optical spectrum by independent particles, in the DFT code with r²SCAN, without excitons, local fields, phonons or spin–orbit coupling. Every transition is moved up by 0.34 eV, which makes the least direct gap the same as in HSE06, 0.43 eV. The band gap in HSE06 is 0.31 eV, and without phonons nothing is absorbed between the two.", "The transition across r²SCAN's least direct gap, at the zone-boundary point k = (0, 1, 0), is weak: its Kane energy 2|p|²/m is 0.01 eV, as a mean over polarisations (0.03 along a, 0.00 along b and 0.00 along c). The first one at that point whose mean Kane energy is 1 eV or more lies 1.69 eV higher.", "Averaged over polarisations, absorption reaches 1 per μm (10⁴ cm⁻¹) at 0.45 eV, which is 0.14 eV above the band gap of 0.31 eV, and 10 per μm at 1.54 eV. At 589 nm (2.10 eV) it is 62 per μm.", "Some polarisation reaches 1 per μm at 0.43 eV, and at 0.71 eV all of them do, a spread of 0.28 eV. By axis, it is first reached at 0.43 eV along a, 0.45 eV along b and 0.71 eV along c.", "Up to 7 eV, the mean ε₂ has peaks of 3.2 at 0.7 eV, 30 at 1.9 eV and 25 at 5.9 eV.", "With the ions held, the mean permittivity is 23.58 in the static limit, for a long-wave index of 4.86 and a birefringence of 0.345. At 589 nm the mean refractive index is 4.71 (4.24 along a, 4.19 along b and 5.57 along c), with a birefringence of 1.382. That photon's energy lies above the direct gap, so the index there is the real part of a complex one, and can change fast with the wavelength. The mean index doesn't rise from 656 nm to 486, where it is 5.57 and 3.34, so it has no Abbe number.", "Sunlight (AM1.5G) offers 68.8 mA/cm² above the band gap of 0.31 eV, of which a film 500 nm thick on a mirror, with no reflection at its front, absorbs 58.3 by direct transitions. With only the radiative loss of a perfect absorber with that gap, the film's efficiency would be 4.5%.", "The shift exceeds the gap that it corrects, so the strength of the absorption near the edge is uncertain. In a magnet one shift for all transitions is crude, and those within an ion's own shell, which colour many such crystals, are missing.", "The unshifted direct gap is under 0.15 eV. The dipoles grow as one over that gap, and a shift doesn't shrink them, so the absorption near the edge can be far too high. These values therefore don't count as results."]}, "run_times": {"this_calculation": ["HSE06 single point with band energies, 2 runs (82 atoms, 9 k-points, spin-polarised): 4.8 min (bands at 3 k-points) and 7.0 min (bands at 4 k-points) on 32 vCPUs (AMD EPYC).", "HSE06 single point, with its SCF unconverged, 2 runs (82 atoms, 9 k-points, spin-polarised): 13 to 16 min each on 32 vCPUs (AMD EPYC).", "r²SCAN single point with independent-particle optics, with its SCF unconverged, 2 runs (82 atoms, 45 k-points, spin-polarised): 66 min (1 k-point for the optics, 241 empty bands) and 73 min (367 empty bands) on 16 vCPUs (AMD EPYC).", "r²SCAN single point with independent-particle optics (82 atoms, 45 k-points, 367 empty bands, spin-polarised): 3.0 h on 32 vCPUs (AMD EPYC).", "r²SCAN single point with independent-particle optics (82 atoms, 45 k-points, 1 k-point for the optics, 241 empty bands, spin-polarised): 68 min on 16 vCPUs (AMD EPYC).", "Together these used 172 vCPU-hours."]}}